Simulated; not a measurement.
{"formula": "La2SiO4Se", "space_group": "Pbcm", "property": "point defect", "of": {"defect": "interstitial H"}, "method": {"name": "HSE06 supercell at one k-point, with the atoms held where r²SCAN left them after a search in PBEsol, and corrected for its size", "program": "VASP 6.6.1, with our DFT code for the band gap and the permittivities, and pydefect 0.10.1 for the correction", "known_error": "Hydrogen's levels were 0.09 eV from measured ones on average in eight semiconductors, though in wide gaps it came out deep where a shallow state is also seen."}, "notes": ["Charges from +1 to −3 were calculated, in a supercell of 64 atoms whose images lie 9.7 Å apart. There, at one mean-value k-point, away from Γ, VASP relaxed 17 defect structures with PBEsol, and then, with r²SCAN, the best at each charge that the defect held. A relaxation stops, often at its first step in the second functional, once it is predicted to gain under 4 meV more in the first or 8 meV in the second, and that gain is counted. One that runs out of steps may have up to 50 meV left. The size correction (after Kumagai and Oba) uses a static permittivity of 16 to 32 by axis.", "The study in r²SCAN has these doubts. A charge more negative than −1 would be unusual for this defect, and isn't counted. Its last electrons may be trapped on the host's atoms beside it. Whether a charge more negative than −1 is stable isn't known, since that turns on an energy that this method can't give. The hybrid ran only on its structures, so a level beside a charge of −2 isn't settled here either.", "Only its likeliest places were calculated, so a lower one may have been missed. Only the nearest neighbours are listed, so longer bonds may be left out.", "The remaining notes are on the crystal's structure and ground state.", "The gap in r²SCAN is typically 20 to 30% too narrow, by our tests."], "caution": "Some of these results are doubtful; see the notes after them.", "structure": {"cell": {"a": 6.303, "b": 7.346, "c": 11.221}, "sites": [["La", "4c", 0.1067, 0.25, 0], ["La", "4d", 0.3754, 0.5381, 0.25], ["Si", "4c", 0.6114, 0.25, 0], ["O", "8e", 0.2341, 0.5789, 0.0325], ["O", "8e", 0.4529, 0.2313, 0.6154], ["Se", "4d", 0.0803, 0.8989, 0.25]], "relaxed_in": "r²SCAN", "starting_structure": "a calculated one from the Materials Project"}, "values": {"host_band_gap_eV": 3.75, "stable_charges": [1, -1], "further_charges_may_be_stable": true, "transition_levels": [{"charges": "+1/-1", "above_valence_band_eV": 1.96, "below_conduction_band_eV": 1.8}]}, "ground_state": {"method": "r²SCAN", "program": "our DFT code", "energy_above_hull_meV_per_atom": 0, "magnetic_order": "none"}, "notes_on_the_results": {"notes": ["VASP then ran HSE06 on four of the defect's structures and on the perfect cell, with the atoms held. Those are the states that were stable in r²SCAN or might become so, and the hybrid hasn't tested any other charge. The valence-band top is the perfect cell's highest level, moved by r²SCAN's step from its k-point to the true top, and the gap of 3.8 eV is HSE06's by our DFT code.", "As the Fermi level rises through the gap, the defect's charge seems to go from +1 to −1, then −2. (+1/−1) lies 1.96 eV above the valence-band top and 1.80 eV below the conduction-band bottom. It takes more than one electron at once (negative U), and there the charge 0 lies 0.89 eV higher. (−1/−2) isn't settled, and came out 3.56 eV above the valence-band top and 0.19 eV below the conduction-band bottom.", "Counting from the valence-band top, the study from r²SCAN's energies, in the same gap, has (+1/−1) at 1.86 eV; (−1/−2) at 3.35 eV. Not all of that study's levels are settled.", "At a charge of +1, it has 1 Se at 1.52 Å. At a charge of −1, it has 3 La at 2.26 to 2.35 Å, 2 O at 2.34 Å and 1 Se at 2.52 Å. At a charge of −2, with one unpaired electron and 88% of the atoms' spin on three La, it has 3 La at 2.20 to 2.33 Å, 2 O at 2.39 Å and 1 Se at 2.55 Å.", "Much of the conduction-band bottom lies on La, whose 4f levels r²SCAN misplaces, so the defect's levels are less sure than usual. That near the conduction-band bottom, and at so high a charge, (−1/−2) may not lie in the gap at all, given the error of the correction for the cell's size.", "HSE06 often makes so wide a gap too narrow, by a few tenths of an eV or, in the widest, by over 2 eV, so levels may lie further from one edge or both than is given, and one just inside the true gap may be missed."]}, "run_times": {"this_property": ["Our DFT code, r²SCAN single point (32 atoms, 16 k-points): 63 s on 4 vCPUs (AMD EPYC 7R43).", "Our DFT code, HSE06 single point (32 atoms, 16 k-points): 3.7 min on 16 vCPUs (Intel Xeon).", "Our DFT code, r²SCAN single point with band energies (32 atoms, 54 k-points, bands at 4 k-points): 17 s on 16 vCPUs (Intel Xeon).", "Our DFT code, r²SCAN DFPT Γ-point phonons, permittivity and Born charges with their ground state (32 atoms, 36 k-points, further k-points of its own for the field's response): 3.6 min on 16 vCPUs (AMD EPYC).", "pydefect, finite-size charge corrections, 22 runs: 2 to 3 s each on 4 vCPUs, summing to 59 s.", "Its runs, timed or not, include those on the perfect crystal, and the semilocal search for the defect's structures."]}}